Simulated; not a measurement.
{"pair": "N–Rb", "atomic_numbers": [7, 37], "series": ["Short-range repulsion between N and another atom", "Short-range repulsion between Rb and another atom"], "about": "The energy of two neutral atoms as they're pushed together, over that of the separate atoms in the same method. It sets how an ion scatters and slows in plasma etching, sputtering and implantation. Each value is that of the lowest electronic state found with the nuclei at rest. A real collision can be too fast to stay in that state, and can eject electrons, and in a solid the neighbours change the last few eV.", "method": "All-electron calculations in PySCF, spin-unrestricted, with scalar relativity (spin-free X2C), Gaussian nuclei, density fitting and no spin–orbit coupling. The basis is Dyall's uncontracted all-electron triple-zeta one, to which we added even-tempered diffuse functions, and d and f functions in its gaps. It has no counterpoise correction. Of the functionals, r²SCAN is the main one, and only ωB97M-V has a term for dispersion.", "search": "At each distance r²SCAN searched the spins and the numbers of filled σ, π, δ and φ orbitals, in the like double-zeta basis, with real orbitals and the symmetry C2v. It moved one electron at a time, tried the neighbouring distances' configurations and orbitals, and tried opposite spins on the two atoms. The other methods ranked up to twelve of its configurations within 2 eV of its lowest, in that basis. Its own lowest few and each of theirs were then run in the triple-zeta basis, where each method gives its lowest. They all start from r²SCAN's orbitals, so they can miss a state that it puts higher or lacks, as where Hartree–Fock would part the two spins further, or slide into another of the same symmetry. No solution's stability was tested, so one may be a saddle point, and too high. For each free atom, up to eight within 2 eV were run in every method. A d-block atom was also run from every high-spin filling of its s and d orbitals, and of their hybrids. Under about 100 eV, Hartree–Fock then made a like search of its own for the pair, and gives the lower of its two results. MP2 and CCSD(T) weren't run on that search's states.", "correlated_methods": "CCSD(T) is unrestricted MP2 in the triple-zeta basis, plus the difference between CCSD(T) and MP2 in the double-zeta one, without its highest empty orbitals. For the pair it's the lowest over the configurations that are lowest in r²SCAN, ωB97M-V or MP2. A run with an amplitude over 0.6 has broken down, and isn't counted, for the pair or for an atom. CCSD(T) also needs the same Hartree–Fock determinant in both bases. So under 100 eV it isn't given where a jump in the difference between their MP2 correlation energies suggests otherwise, as at about 0.2% of points. MP2 and CCSD(T) correlate the outer 34 of the 44 electrons, and are given only at distances where a gap still lies between those and the rest. In MP2 tests of four heavy pairs that freeze shallow shells, that raised the repulsion by up to 4% at 20 to 110 eV, and by up to 16% at a few eV.", "formulas": "ZBL, Kr–C and Molière aren't calculations of this pair. They're the general screened Coulomb formulas that simulators of sputtering and implantation use, with the last two on Firsov's screening length, as in SDTrimSP's manual (Mutzke et al., report IPP 2019-02).", "numerical_checks": "A sample of 89 pairs was searched again, about twice as widely. Atoms with open d shells are the hardest to search, and there is one such atom in 39 of those pairs, and two in 14. Of the sample's 1845 distances, the second search was over 0.05 eV lower at 5 (at worst by 0.08 eV, for Mg–La at 2.2 Å, or 4% of its energy of 2.11 eV), and the first at 4 (at worst by 0.12 eV, for Br–Zr at 2 Å, or 7.1% of its energy of -1.67 eV). At 24 test geometries of 12 pairs, a much finer grid, exact integrals on the same density, and dropping fewer nearly dependent functions each moved r²SCAN's repulsion by at most 0.004 eV, and at most 0.7%.", "lab_check": "This sort of pair hasn't been checked against measurements, which we have only for pairs of noble gases. Pairs of noble gases missed our check against 26 curves of 14 pairs, which were fitted to the scattering of fast beams between 1954 and 1974, and mostly come from one review (Leonas, Sov. Phys. Usp. 15, 266 (1973)). At the middles of those curves, from 0.4 to 78 eV, r²SCAN's closest approach is off by a mean 5.4% (the mark was 5%, the signed mean is +3.7% and the worst 13%), CCSD(T)'s by 5.4% and the ZBL formula's by 9.7%. In its changes between pairs, of a mean 0.61 Å, r²SCAN is off by 21% (the mark was a third), with the right sign in 219 of the 222 over 0.1 Å.", "free_atoms_in_r²SCAN": {"N": {"spin": 3, "highest_filled_level_eV": -8.89}, "Rb": {"spin": 1, "highest_filled_level_eV": -2.49}}, "energies_eV": [{"distance_Å": 0.15, "r²SCAN": 8686.9, "LDA": 8677.7, "PBE0": 8685.2, "ωB97M-V": 8687.5, "Hartree–Fock": 8692.1, "MP2": 8686.5, "CCSD(T)": 8686.9, "ZBL": 8825.1, "Kr–C": 8836.3, "Molière": 8474.9}, {"distance_Å": 0.2, "r²SCAN": 5034.6, "LDA": 5025.8, "PBE0": 5033.2, "ωB97M-V": 5035.3, "Hartree–Fock": 5040.1, "MP2": 5034.3, "CCSD(T)": 5034.7, "ZBL": 5098.3, "Kr–C": 5138.3, "Molière": 4961.4}, {"distance_Å": 0.25, "r²SCAN": 3258.3, "LDA": 3249.2, "PBE0": 3257.8, "ωB97M-V": 3259.9, "Hartree–Fock": 3267.9, "MP2": 3260.5, "CCSD(T)": 3261.1, "ZBL": 3197.3, "Kr–C": 3258.0, "Molière": 3192.2}, {"distance_Å": 0.3, "r²SCAN": 2185.1, "LDA": 2177.1, "PBE0": 2184.5, "ωB97M-V": 2185.9, "Hartree–Fock": 2193.6, "MP2": 2186.9, "CCSD(T)": 2187.2, "ZBL": 2118.5, "Kr–C": 2184.7, "Molière": 2190.3}, {"distance_Å": 0.35, "r²SCAN": 1496.8, "LDA": 1490.3, "PBE0": 1496.2, "ωB97M-V": 1497.3, "Hartree–Fock": 1503.1, "MP2": 1497.5, "CCSD(T)": 1497.9, "ZBL": 1461.8, "Kr–C": 1523.8, "Molière": 1573.3}, {"distance_Å": 0.4, "r²SCAN": 1054.3, "LDA": 1049.0, "PBE0": 1053.9, "ωB97M-V": 1055.0, "Hartree–Fock": 1059.6, "MP2": 1054.7, "CCSD(T)": 1055.2, "ZBL": 1041.2, "Kr–C": 1094.7, "Molière": 1168.4}, {"distance_Å": 0.45, "r²SCAN": 763.8, "LDA": 759.0, "PBE0": 763.5, "ωB97M-V": 764.5, "Hartree–Fock": 768.7, "MP2": 764.2, "CCSD(T)": 764.6, "ZBL": 760.8, "Kr–C": 805.1, "Molière": 889.5}, {"distance_Å": 0.5, "r²SCAN": 567.7, "LDA": 563.0, "PBE0": 567.4, "ωB97M-V": 568.3, "Hartree–Fock": 572.9, "MP2": 568.1, "CCSD(T)": 568.5, "ZBL": 567.8, "Kr–C": 603.5, "Molière": 689.9}, {"distance_Å": 0.6, "r²SCAN": 332.9, "LDA": 328.9, "PBE0": 332.7, "ωB97M-V": 333.4, "Hartree–Fock": 338.3, "MP2": 333.3, "CCSD(T)": 333.9, "ZBL": 332.6, "Kr–C": 355.3, "Molière": 431.9}, {"distance_Å": 0.7, "r²SCAN": 202.2, "LDA": 198.8, "PBE0": 202.0, "ωB97M-V": 202.6, "Hartree–Fock": 207.2, "MP2": 202.5, "CCSD(T)": 203.1, "ZBL": 205.1, "Kr–C": 219.6, "Molière": 280.3}, {"distance_Å": 0.8, "r²SCAN": 121.8, "LDA": 119.0, "PBE0": 121.6, "ωB97M-V": 122.0, "Hartree–Fock": 126.2, "MP2": 122.1, "CCSD(T)": 122.6, "ZBL": 131.4, "Kr–C": 141.0, "Molière": 186.4}, {"distance_Å": 0.9, "r²SCAN": 72.51, "LDA": 70.07, "PBE0": 72.25, "ωB97M-V": 72.61, "Hartree–Fock": 76.41, "MP2": 72.74, "CCSD(T)": 73.15, "ZBL": 86.73, "Kr–C": 93.24, "Molière": 126.2}, {"distance_Å": 1.0, "r²SCAN": 43.02, "LDA": 40.91, "PBE0": 42.78, "ωB97M-V": 43.06, "Hartree–Fock": 46.68, "MP2": 43.25, "CCSD(T)": 43.62, "ZBL": 58.61, "Kr–C": 63.12, "Molière": 86.49}, {"distance_Å": 1.1, "r²SCAN": 25.65, "LDA": 23.78, "PBE0": 25.43, "ωB97M-V": 25.67, "Hartree–Fock": 29.24, "MP2": 25.88, "CCSD(T)": 26.24, "ZBL": 40.39, "Kr–C": 43.53, "Molière": 59.92}, {"distance_Å": 1.2, "r²SCAN": 15.48, "LDA": 13.77, "PBE0": 15.29, "ωB97M-V": 15.5, "Hartree–Fock": 19.1, "MP2": 15.71, "CCSD(T)": 16.06, "ZBL": 28.31, "Kr–C": 30.47, "Molière": 41.87}, {"distance_Å": 1.3, "r²SCAN": 9.518, "LDA": 7.932, "PBE0": 9.372, "ωB97M-V": 9.545, "Hartree–Fock": 13.21, "MP2": 9.735, "CCSD(T)": 10.1, "ZBL": 20.14, "Kr–C": 21.58, "Molière": 29.46}, {"distance_Å": 1.4, "r²SCAN": 6.0, "LDA": 4.504, "PBE0": 5.89, "ωB97M-V": 6.019, "Hartree–Fock": 9.735, "MP2": 6.206, "CCSD(T)": 6.563, "ZBL": 14.53, "Kr–C": 15.43, "Molière": 20.85}, {"distance_Å": 1.5, "r²SCAN": 3.901, "LDA": 2.482, "PBE0": 3.812, "ωB97M-V": 3.878, "Hartree–Fock": 7.574, "MP2": 4.109, "CCSD(T)": 4.408, "ZBL": 10.61, "Kr–C": 11.12, "Molière": 14.83}, {"distance_Å": 1.6, "r²SCAN": 2.632, "LDA": 1.289, "PBE0": 2.551, "ωB97M-V": 2.535, "Hartree–Fock": 6.126, "MP2": 2.858, "CCSD(T)": 3.054, "ZBL": 7.84, "Kr–C": 8.064, "Molière": 10.6}, {"distance_Å": 1.8, "r²SCAN": 1.2, "LDA": 0.221, "PBE0": 1.193, "ωB97M-V": 1.111, "Hartree–Fock": 3.684, "MP2": 1.613, "CCSD(T)": 1.596, "ZBL": 4.416, "Kr–C": 4.306, "Molière": 5.475}, {"distance_Å": 2.0, "r²SCAN": -0.225, "LDA": -0.881, "PBE0": -0.229, "ωB97M-V": -0.224, "Hartree–Fock": 1.848, "MP2": 0.206, "CCSD(T)": 0.192, "ZBL": 2.581, "Kr–C": 2.335, "Molière": 2.863}, {"distance_Å": 2.2, "r²SCAN": -0.871, "LDA": -1.384, "PBE0": -0.857, "ωB97M-V": -0.925, "Hartree–Fock": 0.966, "MP2": -0.486, "CCSD(T)": -0.53, "ZBL": 1.557, "Kr–C": 1.281, "Molière": 1.512}], "closest_approach": {"about": "The turning point of a head-on collision with that energy in the centre-of-mass frame, by interpolating each method's energies.", "values": [{"energy_eV": 1, "distance_Å": {"r²SCAN": 1.826, "LDA": 1.642, "PBE0": 1.826, "ωB97M-V": 1.816, "Hartree–Fock": 2.189, "MP2": 1.879, "CCSD(T)": 1.876, "ZBL": 2.385, "Kr–C": 2.284, "Molière": 2.331}, "formulas'_errors_in_%_of_r²SCAN's_distance": {"ZBL": 30.6, "Kr–C": 25.1, "Molière": 27.7}, "of_the_methods_but_Hartree–Fock": {"spread_in_%_of_r²SCAN's_distance": 13.0, "against_ZBL": "all stop the atoms closer together"}}, {"energy_eV": 3, "distance_Å": {"r²SCAN": 1.566, "LDA": 1.469, "PBE0": 1.559, "ωB97M-V": 1.56, "Hartree–Fock": 1.864, "MP2": 1.585, "CCSD(T)": 1.605, "ZBL": 1.943, "Kr–C": 1.918, "Molière": 1.985}, "formulas'_errors_in_%_of_r²SCAN's_distance": {"ZBL": 24.1, "Kr–C": 22.5, "Molière": 26.8}, "of_the_methods_but_Hartree–Fock": {"spread_in_%_of_r²SCAN's_distance": 8.7, "against_ZBL": "all stop the atoms closer together"}}, {"energy_eV": 10, "distance_Å": {"r²SCAN": 1.29, "LDA": 1.258, "PBE0": 1.286, "ωB97M-V": 1.29, "Hartree–Fock": 1.39, "MP2": 1.294, "CCSD(T)": 1.302, "ZBL": 1.519, "Kr–C": 1.533, "Molière": 1.617}, "formulas'_errors_in_%_of_r²SCAN's_distance": {"ZBL": 17.8, "Kr–C": 18.9, "Molière": 25.4}, "of_the_methods_but_Hartree–Fock": {"spread_in_%_of_r²SCAN's_distance": 3.4, "against_ZBL": "all stop the atoms closer together"}}, {"energy_eV": 30, "distance_Å": {"r²SCAN": 1.069, "LDA": 1.057, "PBE0": 1.068, "ωB97M-V": 1.07, "Hartree–Fock": 1.094, "MP2": 1.071, "CCSD(T)": 1.073, "ZBL": 1.183, "Kr–C": 1.204, "Molière": 1.295}, "formulas'_errors_in_%_of_r²SCAN's_distance": {"ZBL": 10.7, "Kr–C": 12.6, "Molière": 21.1}, "of_the_methods_but_Hartree–Fock": {"spread_in_%_of_r²SCAN's_distance": 1.5, "against_ZBL": "all stop the atoms closer together"}}, {"energy_eV": 100, "distance_Å": {"r²SCAN": 0.838, "LDA": 0.833, "PBE0": 0.838, "ωB97M-V": 0.839, "Hartree–Fock": 0.846, "MP2": 0.839, "CCSD(T)": 0.84, "ZBL": 0.865, "Kr–C": 0.883, "Molière": 0.961}, "formulas'_errors_in_%_of_r²SCAN's_distance": {"ZBL": 3.2, "Kr–C": 5.3, "Molière": 14.7}, "of_the_methods_but_Hartree–Fock": {"spread_in_%_of_r²SCAN's_distance": 0.8, "against_ZBL": "all stop the atoms closer together"}}, {"energy_eV": 300, "distance_Å": {"r²SCAN": 0.621, "LDA": 0.618, "PBE0": 0.62, "ωB97M-V": 0.621, "Hartree–Fock": 0.624, "MP2": 0.621, "CCSD(T)": 0.621, "ZBL": 0.621, "Kr–C": 0.634, "Molière": 0.684}, "formulas'_errors_in_%_of_r²SCAN's_distance": {"ZBL": 0.0, "Kr–C": 2.2, "Molière": 10.2}, "of_the_methods_but_Hartree–Fock": {"spread_in_%_of_r²SCAN's_distance": 0.5, "against_ZBL": "they disagree on the sign"}}, {"energy_eV": 1000, "distance_Å": {"r²SCAN": 0.4079, "LDA": 0.4072, "PBE0": 0.4079, "ωB97M-V": 0.408, "Hartree–Fock": 0.4087, "MP2": 0.408, "CCSD(T)": 0.4081, "ZBL": 0.4062, "Kr–C": 0.4144, "Molière": 0.428}, "formulas'_errors_in_%_of_r²SCAN's_distance": {"ZBL": -0.4, "Kr–C": 1.6, "Molière": 4.9}, "of_the_methods_but_Hartree–Fock": {"spread_in_%_of_r²SCAN's_distance": 0.2, "against_ZBL": "all stop the atoms farther apart"}}, {"energy_eV": 3000, "distance_Å": {"r²SCAN": 0.2601, "LDA": 0.2597, "PBE0": 0.26, "ωB97M-V": 0.2601, "Hartree–Fock": 0.2605, "MP2": 0.2602, "CCSD(T)": 0.2602, "ZBL": 0.2574, "Kr–C": 0.2599, "Molière": 0.2578}, "formulas'_errors_in_%_of_r²SCAN's_distance": {"ZBL": -1.0, "Kr–C": -0.1, "Molière": -0.9}, "of_the_methods_but_Hartree–Fock": {"spread_in_%_of_r²SCAN's_distance": 0.2, "against_ZBL": "all stop the atoms farther apart"}}]}, "momentum_transfer_cross_section": {"about": "The classical scattering integral of 1 − cos θ over the impact area, at that energy in the centre-of-mass frame, by our own quadrature. A calculated curve counts only where it's positive, so the pair's attraction is left out. The nuclear stopping is the energy that the moving atom loses to one at rest, integrated over the impact area, and so is that area times half its loss in a head-on collision. It's for the elements' mean masses, and leaves out electronic stopping.", "values": [{"energy_eV": 100, "area_Å²": {"r²SCAN": 2.57, "LDA": 2.55, "PBE0": 2.57, "ωB97M-V": 2.58, "MP2": 2.58, "CCSD(T)": 2.58, "ZBL": 2.87, "Kr–C": 3.0, "Molière": 3.53}, "formulas'_errors_in_%_of_r²SCAN's_area": {"ZBL": 11.6, "Kr–C": 16.4, "Molière": 37.2}, "nuclear_stopping": {"N on Rb": {"energy_in_the_laboratory_eV": 116, "eV_Å²": {"r²SCAN": 72.5, "ZBL": 80.9}}, "Rb on N": {"energy_in_the_laboratory_eV": 710, "eV_Å²": {"r²SCAN": 442.0, "ZBL": 494.0}}}}, {"energy_eV": 300, "area_Å²": {"r²SCAN": 1.52, "LDA": 1.51, "PBE0": 1.52, "ωB97M-V": 1.52, "MP2": 1.52, "CCSD(T)": 1.52, "ZBL": 1.54, "Kr–C": 1.61, "Molière": 1.9}, "formulas'_errors_in_%_of_r²SCAN's_area": {"ZBL": 1.2, "Kr–C": 5.7, "Molière": 24.9}, "nuclear_stopping": {"N on Rb": {"energy_in_the_laboratory_eV": 349, "eV_Å²": {"r²SCAN": 129.0, "ZBL": 130.0}}, "Rb on N": {"energy_in_the_laboratory_eV": 2131, "eV_Å²": {"r²SCAN": 784.0, "ZBL": 794.0}}}}, {"energy_eV": 1000, "area_Å²": {"r²SCAN": 0.703, "LDA": 0.699, "PBE0": 0.702, "ωB97M-V": 0.703, "MP2": 0.703, "CCSD(T)": 0.703, "ZBL": 0.697, "Kr–C": 0.727, "Molière": 0.812}, "formulas'_errors_in_%_of_r²SCAN's_area": {"ZBL": -0.8, "Kr–C": 3.5, "Molière": 15.6}, "nuclear_stopping": {"N on Rb": {"energy_in_the_laboratory_eV": 1164, "eV_Å²": {"r²SCAN": 198.0, "ZBL": 196.0}}, "Rb on N": {"energy_in_the_laboratory_eV": 7102, "eV_Å²": {"r²SCAN": 1210.0, "ZBL": 1200.0}}}}, {"energy_eV": 3000, "area_Å²": {"r²SCAN": 0.307, "LDA": 0.306, "PBE0": 0.307, "ωB97M-V": 0.307, "MP2": 0.307, "CCSD(T)": 0.307, "ZBL": 0.3, "Kr–C": 0.309, "Molière": 0.317}, "formulas'_errors_in_%_of_r²SCAN's_area": {"ZBL": -2.3, "Kr–C": 0.8, "Molière": 3.5}, "nuclear_stopping": {"N on Rb": {"energy_in_the_laboratory_eV": 3492, "eV_Å²": {"r²SCAN": 259.0, "ZBL": 253.0}}, "Rb on N": {"energy_in_the_laboratory_eV": 21305, "eV_Å²": {"r²SCAN": 1580.0, "ZBL": 1550.0}}}}]}, "electronic_states": {"about": "In r²SCAN. The screening is the energy as a share of the bare nuclei's repulsion. The spin is the excess of electrons with one spin over those with the other, or 2S. Where S² is well over S(S + 1), the determinant mixes several spin states, and its spin needn't be the true ground state's. Other methods' spins are given where their lowest configuration's differs. A dipole is positive if the second atom's end is. The next configuration's energy is over the lowest's, and is given only where one that was run lies within 1 eV. It has to differ in its numbers of σ, π, δ or φ electrons, or of doubly filled orbitals.", "values": [{"distance_Å": 0.15, "screening": 0.349, "electrons": "19 σ, 20 π, 5 δ", "spin": 2, "S²": 2.0, "highest_filled_level_eV": -4.11, "dipole_D": 0.18, "next_configuration_eV": 0.94, "starts_tried": 21}, {"distance_Å": 0.2, "screening": 0.27, "electrons": "19 σ, 20 π, 5 δ", "spin": 2, "S²": 2.0, "highest_filled_level_eV": -4.06, "dipole_D": 0.03, "next_configuration_eV": 0.65, "starts_tried": 20}, {"distance_Å": 0.25, "screening": 0.218, "electrons": "19 σ, 20 π, 5 δ", "spin": 2, "S²": 2.01, "highest_filled_level_eV": -3.89, "dipole_D": -0.08, "starts_tried": 16}, {"distance_Å": 0.3, "screening": 0.176, "electrons": "20 σ, 20 π, 4 δ", "spin": 0, "S²": 0.4, "highest_filled_level_eV": -4.68, "dipole_D": -1.03, "next_configuration_eV": 0.57, "starts_tried": 17}, {"distance_Å": 0.35, "screening": 0.14, "electrons": "20 σ, 20 π, 4 δ", "spin": 0, "S²": 0.71, "highest_filled_level_eV": -4.4, "dipole_D": -0.4, "next_configuration_eV": 0.1, "starts_tried": 17}, {"distance_Å": 0.4, "screening": 0.113, "electrons": "20 σ, 20 π, 4 δ", "spin": 2, "S²": 2.0, "highest_filled_level_eV": -4.09, "dipole_D": -0.2, "starts_tried": 15}, {"distance_Å": 0.45, "screening": 0.0922, "electrons": "20 σ, 20 π, 4 δ", "spin": 2, "S²": 2.0, "highest_filled_level_eV": -3.66, "dipole_D": 0.08, "starts_tried": 13}, {"distance_Å": 0.5, "screening": 0.0761, "electrons": "20 σ, 20 π, 4 δ", "spin": 0, "S²": 0.0, "highest_filled_level_eV": -3.32, "dipole_D": -1.14, "spin_in_other_methods": {"Hartree–Fock": 2}, "next_configuration_eV": 0.67, "starts_tried": 12}, {"distance_Å": 0.6, "screening": 0.0536, "electrons": "20 σ, 20 π, 4 δ", "spin": 0, "S²": 0.0, "highest_filled_level_eV": -4.55, "dipole_D": -1.5, "starts_tried": 5}, {"distance_Å": 0.7, "screening": 0.038, "electrons": "20 σ, 20 π, 4 δ", "spin": 0, "S²": 0.0, "highest_filled_level_eV": -5.3, "dipole_D": -1.04, "starts_tried": 6}, {"distance_Å": 0.8, "screening": 0.0261, "electrons": "20 σ, 20 π, 4 δ", "spin": 0, "S²": 0.0, "highest_filled_level_eV": -5.06, "dipole_D": -0.19, "starts_tried": 5}, {"distance_Å": 0.9, "screening": 0.0175, "electrons": "20 σ, 20 π, 4 δ", "spin": 0, "S²": 0.0, "highest_filled_level_eV": -5.05, "dipole_D": 0.84, "starts_tried": 5}, {"distance_Å": 1.0, "screening": 0.0115, "electrons": "20 σ, 20 π, 4 δ", "spin": 0, "S²": 0.0, "highest_filled_level_eV": -5.09, "dipole_D": 1.91, "starts_tried": 5}, {"distance_Å": 1.1, "screening": 0.00757, "electrons": "20 σ, 20 π, 4 δ", "spin": 0, "S²": 0.0, "highest_filled_level_eV": -5.07, "dipole_D": 2.89, "starts_tried": 5}, {"distance_Å": 1.2, "screening": 0.00498, "electrons": "20 σ, 20 π, 4 δ", "spin": 0, "S²": 0.0, "highest_filled_level_eV": -4.96, "dipole_D": 3.69, "starts_tried": 5}, {"distance_Å": 1.3, "screening": 0.00332, "electrons": "20 σ, 20 π, 4 δ", "spin": 0, "S²": 0.0, "highest_filled_level_eV": -4.79, "dipole_D": 4.31, "starts_tried": 5}, {"distance_Å": 1.4, "screening": 0.00225, "electrons": "20 σ, 20 π, 4 δ", "spin": 0, "S²": 0.0, "highest_filled_level_eV": -4.59, "dipole_D": 4.79, "starts_tried": 7}, {"distance_Å": 1.5, "screening": 0.00157, "electrons": "20 σ, 20 π, 4 δ", "spin": 0, "S²": 0.0, "highest_filled_level_eV": -4.39, "dipole_D": 5.2, "starts_tried": 7}, {"distance_Å": 1.6, "screening": 0.00113, "electrons": "20 σ, 20 π, 4 δ", "spin": 0, "S²": 0.0, "highest_filled_level_eV": -4.22, "dipole_D": 5.57, "starts_tried": 8}, {"distance_Å": 1.8, "screening": 0.000579, "electrons": "21 σ, 19 π, 4 δ", "spin": 2, "S²": 2.01, "highest_filled_level_eV": -3.64, "dipole_D": 5.07, "spin_in_other_methods": {"LDA": 0, "ωB97M-V": 0, "MP2": 0, "CCSD(T)": 0}, "next_configuration_eV": 0.19, "starts_tried": 12}, {"distance_Å": 2.0, "screening": -0.000121, "electrons": "21 σ, 19 π, 4 δ", "spin": 2, "S²": 2.01, "highest_filled_level_eV": -3.04, "dipole_D": 6.35, "next_configuration_eV": 0.9, "starts_tried": 13}, {"distance_Å": 2.2, "screening": -0.000514, "electrons": "21 σ, 19 π, 4 δ", "spin": 2, "S²": 2.02, "highest_filled_level_eV": -2.61, "dipole_D": 7.51, "next_configuration_eV": 0.44, "starts_tried": 14}]}, "convergence_with_the_basis": [{"distance_Å": 0.25, "r²SCAN_eV": {"double_zeta": 3278.2, "triple_zeta": 3258.3, "quadruple_zeta": 3257.2}, "triple_over_quadruple_in_%": 0.0}, {"distance_Å": 0.6, "r²SCAN_eV": {"double_zeta": 335.8, "triple_zeta": 332.9, "quadruple_zeta": 332.5}, "triple_over_quadruple_in_%": 0.1}, {"distance_Å": 1.1, "r²SCAN_eV": {"double_zeta": 26.28, "triple_zeta": 25.65, "quadruple_zeta": 25.58}, "triple_over_quadruple_in_%": 0.3}, {"distance_Å": 1.6, "r²SCAN_eV": {"double_zeta": 2.729, "triple_zeta": 2.632, "quadruple_zeta": 2.609}, "triple_over_quadruple_in_%": 0.9}], "against_VASP": {"about": "How close VASP's PAW files can come. These are other runs than those above: r²SCAN without spin and with Fermi smearing of 0.3 eV, for the pair and its atoms, so that both codes treat spin and occupations alike. The values are free energies. VASP had its PBE-made files, a cubic box of 11 Å and the stated cutoff. Its error is against PySCF with all electrons, and includes those of its frozen cores, its overlapping spheres, its cutoff and its box, and that of PySCF's basis. The box's reached 3.5% in tests with Cs, at 3 eV. VASP's error is given as a percentage only where the all-electron repulsion is over 3 eV. A null is a run that didn't converge or finish, as VASP's may not where its spheres overlap far.", "values": [{"distance_Å": 0.7, "all_electrons_eV": 199.3, "VASP_eV": {"N and Rb_pv at 400 eV": 188.7, "N and Rb_sv at 400 eV": 181.4, "N_h_GW and Rb_sv_GW at 900 eV": null}, "error_in_%": {"N and Rb_pv at 400 eV": -5.3, "N and Rb_sv at 400 eV": -9.0}}, {"distance_Å": 0.8, "all_electrons_eV": 118.9, "VASP_eV": {"N and Rb_pv at 400 eV": 125.7, "N and Rb_sv at 400 eV": 114.8, "N_h_GW and Rb_sv_GW at 900 eV": 121.9}, "error_in_%": {"N and Rb_pv at 400 eV": 5.7, "N and Rb_sv at 400 eV": -3.4, "N_h_GW and Rb_sv_GW at 900 eV": 2.5}}, {"distance_Å": 0.9, "all_electrons_eV": 69.59, "VASP_eV": {"N and Rb_pv at 400 eV": 83.4, "N and Rb_sv at 400 eV": 73.26, "N_h_GW and Rb_sv_GW at 900 eV": 74.16}, "error_in_%": {"N and Rb_pv at 400 eV": 19.8, "N and Rb_sv at 400 eV": 5.3, "N_h_GW and Rb_sv_GW at 900 eV": 6.6}}, {"distance_Å": 1.0, "all_electrons_eV": 40.1, "VASP_eV": {"N and Rb_pv at 400 eV": 54.89, "N and Rb_sv at 400 eV": 45.77, "N_h_GW and Rb_sv_GW at 900 eV": 42.96}, "error_in_%": {"N and Rb_pv at 400 eV": 36.9, "N and Rb_sv at 400 eV": 14.1, "N_h_GW and Rb_sv_GW at 900 eV": 7.2}}, {"distance_Å": 1.1, "all_electrons_eV": 22.73, "VASP_eV": {"N and Rb_pv at 400 eV": 35.74, "N and Rb_sv at 400 eV": 27.55, "N_h_GW and Rb_sv_GW at 900 eV": 24.2}, "error_in_%": {"N and Rb_pv at 400 eV": 57.3, "N and Rb_sv at 400 eV": 21.2, "N_h_GW and Rb_sv_GW at 900 eV": 6.5}}, {"distance_Å": 1.2, "all_electrons_eV": 12.55, "VASP_eV": {"N and Rb_pv at 400 eV": 22.91, "N and Rb_sv at 400 eV": 15.88, "N_h_GW and Rb_sv_GW at 900 eV": 13.23}, "error_in_%": {"N and Rb_pv at 400 eV": 82.5, "N and Rb_sv at 400 eV": 26.5, "N_h_GW and Rb_sv_GW at 900 eV": 5.4}}, {"distance_Å": 1.3, "all_electrons_eV": 6.592, "VASP_eV": {"N and Rb_pv at 400 eV": 14.31, "N and Rb_sv at 400 eV": 8.644, "N_h_GW and Rb_sv_GW at 900 eV": 6.869}, "error_in_%": {"N and Rb_pv at 400 eV": 117.1, "N and Rb_sv at 400 eV": 31.1, "N_h_GW and Rb_sv_GW at 900 eV": 4.2}}, {"distance_Å": 1.4, "all_electrons_eV": 3.072, "VASP_eV": {"N and Rb_pv at 400 eV": 8.556, "N and Rb_sv at 400 eV": 4.273, "N_h_GW and Rb_sv_GW at 900 eV": 3.19}, "error_in_%": {"N and Rb_pv at 400 eV": 178.5, "N and Rb_sv at 400 eV": 39.1, "N_h_GW and Rb_sv_GW at 900 eV": 3.9}}, {"distance_Å": 1.5, "all_electrons_eV": 0.967, "VASP_eV": {"N and Rb_pv at 400 eV": 4.724, "N and Rb_sv at 400 eV": 1.673, "N_h_GW and Rb_sv_GW at 900 eV": 1.04}}, {"distance_Å": 1.6, "all_electrons_eV": -0.317, "VASP_eV": {"N and Rb_pv at 400 eV": 2.2, "N and Rb_sv at 400 eV": 0.122, "N_h_GW and Rb_sv_GW at 900 eV": -0.251}}, {"distance_Å": 1.8, "all_electrons_eV": -1.665, "VASP_eV": {"N and Rb_pv at 400 eV": -0.536, "N and Rb_sv at 400 eV": -1.448, "N_h_GW and Rb_sv_GW at 900 eV": -1.59}}, {"distance_Å": 2.0, "all_electrons_eV": -2.383, "VASP_eV": {"N and Rb_pv at 400 eV": -1.829, "N and Rb_sv at 400 eV": -2.244, "N_h_GW and Rb_sv_GW at 900 eV": -2.304}}]}, "run_times": ["a free atom's levels in PySCF, in r²SCAN and then Hartree–Fock, to choose its frozen core, 2 runs (1 atoms): 2 to 5 s each on 16 vCPUs (AMD EPYC).", "all-electron runs of a free atom in PySCF: a search of its configurations in r²SCAN, and then LDA, PBE0, ωB97M-V, Hartree–Fock, MP2 and CCSD(T), 2 runs (1 atoms): 9 to 52 s each on 16 vCPUs (AMD EPYC).", "all-electron runs of the pair at each distance in PySCF: a search of its configurations in r²SCAN, and then LDA, PBE0, ωB97M-V, Hartree–Fock, MP2 and CCSD(T) (2 atoms): 1,818 s on 16 vCPUs (AMD EPYC).", "a search of the pair's configurations, in all-electron Hartree–Fock in PySCF (2 atoms): 289 s on 16 vCPUs (AMD EPYC).", "all-electron r²SCAN single points without spin in PySCF, of the pair and its atoms (2 atoms): 54 s on 16 vCPUs (Intel Xeon)."]}